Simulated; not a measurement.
{"formula": "Ag3TaS4", "space_group": "P-43m", "property": "point defect", "of": {"defect": "S vacancy"}, "method": {"name": "DD-RSH-CAM supercell at one k-point, with the atoms held where r²SCAN+rVV10 left them after a search in PBEsol, and corrected for its size", "program": "VASP 6.6.1, with our DFT code for the band gap and the permittivities, and pydefect 0.10.1 for the correction", "known_error": "Seven anion vacancies' levels were 0.2 eV from measured ones on average."}, "notes": ["Charges from +2 to −2 were calculated, in a supercell of 48 atoms whose images lie 10.4 Å apart. There, at one mean-value k-point, away from Γ, VASP relaxed eleven defect structures with PBEsol, and then, with r²SCAN+rVV10, the best at each charge that the defect held. A relaxation stops, often at its first step in the second functional, once it is predicted to gain under 4 meV more in the first or 8 meV in the second, and that gain is counted. One that runs out of steps may have up to 50 meV left. The size correction (after Kumagai and Oba) uses a static permittivity of 4.9.", "The remaining notes are on the crystal's structure and ground state.", "r²SCAN+rVV10 puts Cu's and Ag's filled d levels too high, so such a compound's gap is typically 0.6 to 1.1 eV too narrow, and can close."], "caution": "Some of these results are doubtful; see the notes after them.", "structure": {"cell": {"a": 6.015}, "sites": [["Ag", "3c", 0, 0.5, 0.5], ["Ta", "1b", 0.5, 0.5, 0.5], ["S", "4e", 0.2762, 0.2762, 0.2762]], "relaxed_in": "r²SCAN+rVV10", "starting_structure": "a calculated one, made by putting other elements into a structure from the Materials Project or the Crystallography Open Database and relaxing it with the learned potential PET-OMat"}, "values": {"host_band_gap_eV": 3.72, "stable_charges": [1, 0, -1], "transition_levels": [{"charges": "+1/0", "above_valence_band_eV": 0.14, "below_conduction_band_eV": 3.58}, {"charges": "0/-1", "above_valence_band_eV": 3.32, "below_conduction_band_eV": 0.4}]}, "ground_state": {"method": "r²SCAN+rVV10", "program": "our DFT code", "energy_above_hull_meV_per_atom": 34, "magnetic_order": "none"}, "notes_on_the_results": {"notes": ["VASP then ran DD-RSH-CAM on four of the defect's structures and on the perfect cell, with the atoms held. Those are the states that were stable in r²SCAN or might become so, and the hybrid hasn't tested any other charge. The valence-band top is the perfect cell's highest level, moved by r²SCAN's step from its k-point to the true top, and the gap of 3.7 eV is DD-RSH-CAM's by our DFT code. These values leave out spin–orbit coupling, which narrows the ground state's gap by 0.05 eV. DD-RSH-CAM's share of exact exchange falls from 100% at short range to 22% at long range, which is the inverse of the crystal's electronic permittivity, and is half way between at 0.4 Å. Where a band edge is made of d levels whose shell isn't full, DD-RSH-CAM's gap can be far too wide: by 1 to 3 eV in the monoxides from MnO to NiO (Liu et al., 2020, J. Phys.: Condens. Matter 32, 015502). In our tests it is 0.7 eV too wide in TiO₂, whose shell is empty, and in LiCoO₂, whose cobalt has no moment, it is 6.5 eV where HSE06 gives 4.2.", "As the Fermi level rises through the gap, the defect's charge goes from +1 to 0, then −1. (+1/0) lies 0.14 eV above the valence-band top and 3.58 eV below the conduction-band bottom. (0/−1) lies 3.32 eV above the valence-band top and 0.40 eV below the conduction-band bottom.", "Counting from the valence-band top, the study from r²SCAN+rVV10's energies, in HSE06's gap of 2.8 eV, has (0/−1) at 2.56 eV. That puts (0/−1) 0.22 eV below HSE06's conduction-band bottom.", "At a charge of +1, with one unpaired electron and 76% of the atoms' spin on one Ta, its nearest Ta (at first 2.33 Å away) moves about 0.25 Å outwards, and its 3 nearest Ag (at first 2.53 Å away) move about 0.15 Å outwards. At a charge of 0, its nearest Ta (at first 2.33 Å away) moves about 0.2 Å outwards, and its 3 nearest Ag (at first 2.53 Å away) move about 0.85 Å inwards. At a charge of −1, with one unpaired electron and 55% of the atoms' spin on one Ta, its nearest Ta (at first 2.33 Å away) moves about 0.1 Å outwards, and its 3 nearest Ag (at first 2.53 Å away) move by 0.6 to 0.8 Å inwards.", "At a charge of −1, DD-RSH-CAM leaves a force of 0.8 eV/Å, net of any in the perfect cell, on an atom, so that state might gain up to some tenths of an eV by relaxing."]}, "run_times": {"this_property": ["Our DFT code, r²SCAN DFPT permittivity and Born charges with their ground state (8 atoms, 5×5×5 k-mesh, further k-points of its own for the field's response): 20 s on 4 vCPUs (AMD EPYC).", "Our DFT code, RPA@r²SCAN dielectric matrix at one q-point with its ground state (8 atoms, 4 k-points, 908 empty bands, 150 eV screening cutoff): 16 s on 16 vCPUs (Intel Xeon).", "Our DFT code, DD-RSH-CAM single point (8 atoms, 54 k-points): 54 s on 16 vCPUs (Intel Xeon).", "Our DFT code, DD-RSH-CAM's screened stand-in single point with band energies (8 atoms, 54 k-points, bands at 2 k-points): 86 s on 16 vCPUs (Intel Xeon).", "Our DFT code, r²SCAN single point, 2 runs (8 atoms): 7 s (54 k-points) and 8 s (256 k-points) on 4 vCPUs (AMD EPYC).", "Our DFT code, r²SCAN single point with band energies, 3 runs (8 atoms, 54 k-points): from 7 s (bands at 6 k-points) to 11 s (bands at 4 k-points) on 4 vCPUs, summing to 26 s.", "Our DFT code, HSE06 single point with band energies (8 atoms, 54 k-points, bands at 2 k-points): 42 s on 16 vCPUs (AMD EPYC).", "Our DFT code, r²SCAN single point with band energies (8 atoms, 5×5×5 k-mesh, bands at 4 k-points): 6 s on 4 vCPUs (AMD EPYC).", "Our DFT code, r²SCAN DFPT Γ-point phonons, permittivity and Born charges with their ground state (8 atoms, 5×5×5 k-mesh, further k-points of its own for the field's response): 24 s on 16 vCPUs (AMD EPYC).", "pydefect, finite-size charge corrections, 16 runs: 2 to 3 s each on 4 vCPUs, summing to 38 s.", "Its runs, timed or not, include those on the perfect crystal, and the semilocal search for the defect's structures."]}}